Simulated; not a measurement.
{"formula": "Sr4Zr3O10", "space_group": "I4/mmm", "property": "Seebeck coefficient against doping and temperature", "of": {"carriers": "holes"}, "method": {"name": "Boltzmann equation at a constant relaxation time, on r²SCAN's bands with spin–orbit coupling", "program": "The DFT code and BoltzTraP2 26.3.1", "known_error": "In our only tests with gaps over 1 eV in r²SCAN, on three oxides and TiCoSb, whose gaps reach 2.2 eV, it fell short of all 14 measured coefficients, typically by a third. Our checks add no k-points between the lines that a note describes, so a value can occasionally be off by several times what they show, above all where many bands cross near an edge, as in a supercell."}, "notes": ["Each mass is that of one parabolic band with as many holes and the same conductivity or Seebeck coefficient.", "The values without an axis are for grains of all orientations side by side.", "While one sign of carrier conducts, the coefficient depends on how the relaxation time changes with energy, and not on its length. The second set of values has scattering in proportion to the density of states, which in doped crystals missed measurements by more, nearly always falling short, and sometimes had the wrong sign.", "Doping only moves the Fermi level in the static crystal's bands, which is crude at 10²¹ per cm³. Phonon drag and polarons are left out, and whether the crystal can be so doped or so heated isn't calculated.", "The remaining notes are on the crystal's structure and ground state.", "The gap in r²SCAN is typically 20 to 30% too narrow, by our tests."], "caution": "Some of these results are doubtful; see the notes after them.", "structure": {"cell": {"a": 4.142, "c": 29.234}, "sites": [["Sr", "4e", 0, 0, 0.2958], ["Sr", "4e", 0, 0, 0.4302], ["Zr", "2a", 0, 0, 0], ["Zr", "4e", 0, 0, 0.1428], ["O", "4c", 0, 0.5, 0], ["O", "4e", 0, 0, 0.071], ["O", "4e", 0, 0, 0.2138], ["O", "8g", 0, 0.5, 0.1413]], "relaxed_in": "r²SCAN", "starting_structure": "a calculated one from the Alexandria database"}, "values": {"net_doping_per_cm3": [1e+18, 1e+19, 1e+20, 1e+21], "seebeck_coefficient_microvolt_per_K": {"300 K": [648, 451, 265, 131], "600 K": [772, 574, 378, 195], "900 K": [828, 630, 432, 240]}, "seebeck_coefficient_with_scattering_by_density_of_states_microvolt_per_K": {"300 K": [561, 363, null, 72], "600 K": [693, 495, 301, 140], "900 K": [761, 563, 366, 183]}, "seebeck_coefficient_by_axis_microvolt_per_K": {"a": {"300 K": [673, 476, 289, 145], "600 K": [784, 586, 389, 199], "900 K": [832, 634, 436, 241]}, "c": {"300 K": [null, null, null, null], "600 K": [null, null, null, null], "900 K": [null, null, null, null]}}, "conductivity_over_relaxation_time_1e18_per_ohm_m_s": {"300 K": [0.011, 0.11, 1.0, 8.2], "600 K": [0.0083, 0.083, 0.82, 7.6], "900 K": [0.0072, 0.072, 0.71, 6.8]}, "conductivity_over_relaxation_time_by_axis_1e18_per_ohm_m_s": {"a": {"300 K": [0.0098, 0.098, 0.95, 8.6], "600 K": [0.0085, 0.085, 0.85, 8.2], "900 K": [0.0076, 0.076, 0.76, 7.4]}, "c": {"300 K": [null, null, null, null], "600 K": [null, null, null, null], "900 K": [null, null, null, null]}}, "fermi_level_below_the_valence_band_top_eV": {"300 K": [-0.13, -0.07, -0.01, 0.08], "600 K": [-0.33, -0.21, -0.09, 0.04], "900 K": [-0.56, -0.38, -0.2, 0.0]}, "conductivity_mass_in_electron_masses": {"300 K": [2.5, 2.5, 2.7, 3.5], "600 K": [3.4, 3.4, 3.4, 3.7], "900 K": [3.9, 3.9, 4.0, 4.1]}, "seebeck_mass_in_electron_masses": {"300 K": [3.3, 3.3, 3.6, 5.1], "600 K": [4.3, 4.3, 4.4, 4.6], "900 K": [4.4, 4.4, 4.4, 4.5]}, "highest_power_factor_over_relaxation_time_1e10_W_per_m_K2_s": {"300 K": 14, "600 K": 29, "900 K": 39}, "doping_at_that_power_factor_per_cm3": {"300 K": 1e+21, "600 K": 1e+21, "900 K": 1e+21}, "seebeck_coefficient_at_that_power_factor_microvolt_per_K": {"300 K": 131, "600 K": 195, "900 K": 240}, "gap_of_these_bands_eV": 3.82}, "ground_state": {"method": "r²SCAN", "program": "dft", "energy_above_hull_meV_per_atom": 40, "magnetic_order": "none"}, "notes_on_the_results": {"notes": ["The bands have a gap of 3.82 eV, against a gap of 3.82 eV without spin–orbit coupling.", "The sums count the calculated bands' states within 1.2 eV of the band edges, with BoltzTraP2's limit on the Fermi function's argument (fd._FD_XMAX) set to 60. For the second set, our script finds the mean squared velocity at each energy in bins of 0.005 meV, on up to eight randomly shifted k-meshes.", "BoltzTraP2 interpolated the bands from 158 k-points that symmetry leaves distinct, and misses further points near the edges by about 2 meV. The crystal's lattice planes lie up to 14.6 Å apart, so each k-point near a band edge was put on a line of 12 across the zone, at right angles to those planes. As a check, the sums were repeated with lines of half as many, and with a Fourier series that is smoother from one line to the next, each time with other random shifts. That changes the given tables of Seebeck coefficients and conductivities by 4% or less, with a coefficient's size taken as at least 86 μV/K and at most 500. Any that it changes by over 5%, or doesn't give, is null, as is an axis's coefficient wherever its conductivity is. So is any mass or power factor that rests on one, or itself changes by over 10%, or whose best doping isn't settled.", "The highest power factor is sought among the dopings of 10¹⁷ to 10²¹ per cm³ that give the coefficient the carriers' own sign, and leave the Fermi level within 0.5 eV of the gap. At 300, 600 and 900 K it is still rising at one of those limits.", "The remaining notes are on the crystal's structure and ground state.", "Another structure of this formula, one from the Materials Project in space group Pbca, lies 35 meV per atom below the crystal."]}, "run_times": {"this_property": ["r²SCAN+SOC single point with band energies, 3 runs (17 atoms, 49 k-points): from 13 s (bands at 8 k-points) to 47 s (bands at 53 k-points) on 16 vCPUs (Intel Xeon), summing to 82 s.", "r²SCAN+SOC single point with band energies (17 atoms, 49 k-points, bands at 113 k-points): 46 s on 16 vCPUs (Intel Xeon).", "BoltzTraP2, band interpolation and Boltzmann transport, 3 runs (17 atoms, 22 bands): from 30 s (158 irreducible k-points) to 32 s (93 irreducible k-points) on 4 vCPUs (Intel Xeon), summing to 93 s.", "Together these used 40 vCPU-minutes."]}}